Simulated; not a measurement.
{"formula": "La3InO6", "space_group": "Cmc2_1", "property": "point defect", "of": {"defect": "Cl on O's site", "site": ["O", "4a", 0, 0.4681, 0.734]}, "method": {"name": "HSE06 supercell at one k-point, with the atoms held where r²SCAN left them after a search in PBEsol, and corrected for its size", "program": "VASP 6.6.1, with our DFT code for the band gap and the permittivities, and pydefect 0.10.1 for the correction", "known_error": "Twenty donors' levels were 0.13 eV from measured ones on average, but the eight deeper than 0.1 eV were 0.3 off and the worst 1.2."}, "notes": ["Only the nearest neighbours are listed, so longer bonds may be left out.", "The remaining notes are on the crystal's structure and ground state.", "The gap in r²SCAN is typically 20 to 30% too narrow, by our tests."], "caution": "Some of these results are doubtful; see the notes after them.", "structure": {"cell": {"a": 9.466, "b": 11.902, "c": 5.842}, "sites": [["La", "4a", 0, 0.1034, 0], ["La", "8b", 0.1958, 0.3934, 0.0432], ["In", "4a", 0, 0.314, 0.5678], ["O", "4a", 0, 0.2823, 0.2256], ["O", "4a", 0, 0.4681, 0.734], ["O", "8b", 0.1594, 0.0135, 0.2732], ["O", "8b", 0.1595, 0.2365, 0.7569]], "relaxed_in": "r²SCAN", "starting_structure": "a calculated one from the Alexandria database"}, "values": {"host_band_gap_eV": 4.28, "stable_charges": null, "transition_levels": [{"charges": "+1/-1", "above_valence_band_eV": null, "below_conduction_band_eV": null}]}, "ground_state": {"method": "r²SCAN", "program": "our DFT code", "energy_above_hull_meV_per_atom": 29, "magnetic_order": "none"}, "notes_on_the_results": {"notes": ["Charges from +1 to −1 were calculated, in a supercell of 60 atoms whose images lie 9.6 Å apart. There, at one mean-value k-point, away from Γ, VASP relaxed 13 defect structures with PBEsol, and then, with r²SCAN, the best at each charge that the defect held. A relaxation stops, often at its first step in the second functional, once it is predicted to gain under 4 meV more in the first or 8 meV in the second, and that gain is counted. One that runs out of steps may have up to 50 meV left. The size correction (after Kumagai and Oba) uses a static permittivity of 17.3 to 18.4 by axis. Of three sites it is on the one that is lowest at a charge of +1, by 0.53 and 0.81 eV in PBEsol. Its other charges were started only there, and on another site its levels may differ. Of the four sites that O has, only three were calculated.", "VASP then ran HSE06 on four of the defect's structures and on the perfect cell, with the atoms held. Those are the states that were stable in r²SCAN or might become so, and the hybrid hasn't tested any other charge. The valence-band top is the perfect cell's highest level, moved by r²SCAN's step from its k-point to the true top, and the gap of 4.3 eV is HSE06's by our DFT code.", "As the Fermi level rises through the gap, the defect's charge seems to go from +1 to −1. (+1/−1) isn't settled: at a charge of 0, the study in r²SCAN, with self-interaction taken out, traps its electron, and the hybrid binds it less than that study does, and by under 0.6 eV if at all, on a structure from that study. Whatever that state's energy, the charges +1 and −1 cross 3.50 eV above the valence-band top and 0.77 eV below the conduction-band bottom, so the donor level is at least that deep. The charge of −1 may not be stable at all, since the state at a charge of 0 may lie lower.", "Counting from the valence-band top, the study from r²SCAN's energies, in the same gap, has (+1/0) at 3.34 eV; (0/−1) at 3.44 eV. That study's energy at a charge of 0 isn't plain r²SCAN's, whose self-interaction tends to spread a carrier. The trapped electron's energy is taken from its orbital, as calculated in the same structure without that carrier. Not all of that study's levels are settled.", "At a charge of +1, it has 1 In at 2.51 Å, 4 La at 2.92 to 2.98 Å and 2 O at 2.92 to 2.99 Å, where O had 1 In at 2.08 Å, 4 La at 2.73 Å and 2 O at 2.97 to 3.02 Å. At a charge of −1, it has 1 In at 2.72 Å, 4 O at 2.94 to 3.22 Å and 4 La at 2.96 to 3.01 Å, where O had 1 In at 2.08 Å, 4 La at 2.73 Å and 4 O at 2.97 to 3.24 Å, and lies 0.4 Å off the site, and one O atom has moved 1.2 Å away from the defect's site.", "With self-interaction taken out, the study in r²SCAN traps an electron 0.94 eV from the conduction-band bottom, at a charge of 0. Methods can differ by half an eV or more on such a carrier, even on one structure.", "These further numbers aren't settled. A state at a charge of 0 isn't counted, since a carrier is bound less than in r²SCAN with its self-interaction taken out. If it is counted, then by HSE06's own states, at +1, 0 and −1, the metastable (+1/0) lies 0.55 eV below the conduction-band bottom.", "HSE06 often makes so wide a gap too narrow, by a few tenths of an eV or, in the widest, by over 2 eV, so levels may lie further from one edge or both than is given, and one just inside the true gap may be missed."]}, "run_times": {"this_property": ["Our DFT code, r²SCAN single point (20 atoms, 32 k-points): 20 s on 4 vCPUs (Intel Xeon Platinum 8488C).", "Our DFT code, HSE06 single point with band energies (20 atoms, 16 k-points, bands at 2 k-points): 47 s on 16 vCPUs (AMD EPYC 9R45).", "Our DFT code, r²SCAN single point with band energies (20 atoms, 54 k-points, bands at 4 k-points): 64 s on 4 vCPUs (AMD EPYC 7R43).", "Our DFT code, r²SCAN DFPT Γ-point phonons, permittivity and Born charges with their ground state (20 atoms, 32 k-points, further k-points of its own for the field's response): 1.7 min on 16 vCPUs (AMD EPYC).", "pydefect, finite-size charge corrections, 20 runs: 2 to 6 s each on 4 vCPUs, summing to 59 s.", "Its runs, timed or not, include those on the perfect crystal, and the semilocal search for the defect's structures."]}}